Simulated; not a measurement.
{"formula": "Sr2ZnMoO6", "space_group": "I4/m", "property": "point defect", "of": {"defect": "Mo on Zn's site"}, "method": {"name": "r²SCAN supercell at one k-point, searched from several starting structures in PBEsol, corrected for its size, and set against HSE06's band edges", "program": "VASP 6.6.1, with our DFT code for the band edges and the permittivity, and pydefect 0.10.1 for the correction"}, "notes": ["Charges from +4 to −2 were calculated, in a supercell of 60 atoms whose images lie 9.7 Å apart. There, at one mean-value k-point, away from Γ, VASP relaxed 27 defect structures with PBEsol, and then, with r²SCAN, the best at each charge that the defect held. A relaxation stops, often at its first step in the second functional, once it is predicted to gain under 4 meV more in the first or 8 meV in the second, and that gain is counted. One that runs out of steps may have up to 50 meV left. The size correction (after Kumagai and Oba) uses a static permittivity of 30 to 37 by axis.", "Where Mo has a partly filled d or f shell, its levels are less sure, since r²SCAN misplaces such a shell.", "Each charge's spin was chosen at a k-point that splits degenerate levels, and in PBEsol unless another came close there, so a higher one may be the true one. Only the nearest neighbours are listed, so longer bonds may be left out. In such a compound of Mo, HSE06's gap may be too wide as well as too narrow, and the levels' depths err with it. The edges' error also passes into the formation energies of charged states, and of those with a shallow or localised carrier.", "The remaining notes are on the crystal's structure and ground state.", "The gap in r²SCAN is typically 20 to 30% too narrow, by our tests."], "caution": "Some of these results are doubtful; see the notes after them.", "structure": {"cell": {"a": 5.562, "c": 8.019}, "sites": [["Sr", "4d", 0, 0.5, 0.25], ["Zn", "2a", 0, 0, 0], ["Mo", "2b", 0, 0, 0.5], ["O", "4e", 0, 0, 0.2607], ["O", "8h", 0.2189, 0.302, 0]], "relaxed_in": "r²SCAN", "starting_structure": "a measured one from the Crystallography Open Database"}, "values": {"host_band_gap_eV": 3.64, "stable_charges": [4, 3, 1, 0], "further_charges_may_be_stable": true, "transition_levels": [{"charges": "+4/+3", "above_valence_band_eV": null, "below_conduction_band_eV": null}, {"charges": "+3/+1", "above_valence_band_eV": null, "below_conduction_band_eV": null}, {"charges": "+1/0", "above_valence_band_eV": null, "below_conduction_band_eV": null}], "formation_energy_with_fermi_level_at_valence_band_top_eV": {"+4": -12.74, "+3": null, "+2": -6.05, "+1": -2.85, "0": null}, "formation_energy_with_fermi_level_in_mid_gap_eV": -5.46, "growth_for_these_energies": {"favours_the_defect": "most", "chemical_potentials_from_elements_at_0_K_eV": {"Mo": -0.81, "Zn": -0.02}, "in_equilibrium_with": ["solid ZnO from the Materials Project", "solid Sr₃MoO₆ (structure by analogy)", "solid SrMoO₄ from the Materials Project", "solid Sr₄Zn₅₁ from the Materials Project"]}, "opposite_growth": {"chemical_potentials_from_elements_at_0_K_eV": {"Mo": -7.28, "Zn": -2.17}, "in_equilibrium_with": ["O₂ gas at 1000 K and 1 bar", "solid ZnO from the Materials Project", "solid Sr₃MoO₆ (structure by analogy)", "solid SrMoO₄ from the Materials Project"], "adds_to_formation_energy_eV": 4.31}, "unpaired_electrons": {"+4": 0, "+3": 1, "+1": 3}}, "ground_state": {"method": "r²SCAN", "program": "our DFT code", "energy_above_hull_meV_per_atom": 3, "magnetic_order": "none"}, "notes_on_the_results": {"notes": ["Aligned by the mean electrostatic potential, HSE06's valence-band top lies 0.89 eV below r²SCAN's, and its conduction-band bottom 0.24 eV above r²SCAN's, whose gap is 2.52 eV with the supercell's settings. Unless it is said below, a deep level stays put while those edges move, so its depth changes by that edge's shift.", "The level (+1/0) isn't given: a further electron may well be held like the one before it, but this method can't show how deeply. It isn't known whether the defect can turn negative.", "At a charge of +4, it has 6 O at 1.92 Å, where Zn had 6 O at 2.08 Å. At a charge of +1, with three unpaired electrons and 59% of the atoms' spin on one Mo, it has 6 O at 2.01 Å, where Zn had 6 O at 2.08 Å. At a charge of +3 the defect has the localised electron. 59% of its orbital is on one Mo. The Mo's 6 bonds to O, of 1.92 Å, change by between −0.03 and +0.07 Å.", "These energies put the crystal 3 meV per atom above its competing phases of other formulas, which is within the functional's error, so it is taken as level with them, which narrows the chemical potentials' range or fixes them.", "The following capture's numbers are only for information, and aren't settled, since the energy of one of its two charges isn't. At a charge of +3 the defect can capture a hole from the valence-band top, which frees 3.15 eV. The atoms then move, by 1.7 amu^½ Å in mass-weighted distance, and give 1.20 eV to phonons, so the emission peaks at 1.94 eV. Of that relaxation, 0.77 eV is the correction for the cell's size, mostly for the ions' polarisation beyond it. The motion and its forces are only those within the cell. By the forces that set off that motion, the phonons' mean energy is 76 meV, and so the Huang–Rhys factor is 16. That makes the band 0.71 eV wide at half its height in the cold, and 0.75 eV at 300 K. The two states' parabolas cross 0.78 eV up, which is the classical barrier to capture without light. Any error in HSE06's gap passes into these energies.", "These further numbers aren't settled. States at a charge of 0 and −2 aren't counted, since this method can't put a further, loosely held electron on the same footing as the trapped first one. If they are counted, then by r²SCAN's own states, at +4, +3, +2, +1, 0, −1 and −2, without the trapped one, (+1/−2) lies 0.24 eV below the conduction-band bottom, and (+1/0) lies 0.02 eV inside the conduction band. A carrier in a wide orbital is counted from its band edge there, and moves with it from r²SCAN to HSE06. The energy of so spread an electron depends on the cell. At its one k-point, the perfect crystal's lowest empty level lies 0.19 eV above the conduction-band bottom.", "An electron traps itself beside it by 0.50 eV, and in the perfect crystal by 0.37 eV, so the defect hardly binds it, and the energy and levels at a charge of +3 aren't counted.", "These numbers aren't settled, and are only for information. With the Fermi level at the valence-band top, the formation energy came out at −9.60 eV at a charge of +3 and 0.77 eV or less at 0. A bound isn't a run's energy, but that of the next charge with a weakly bound carrier added. A localised carrier's energy is from an orbital of the distorted cell without it, and moves with its band edge from r²SCAN to HSE06. Counted from the valence-band top, the runs put the level (+4/+3) at 3.15 eV and the level (+3/+1) at 3.37 eV.", "O₂ is taken as no richer than at 1000 K and 1 bar, and all else is at 0 K. With the Fermi level less than 3.19 eV above the valence-band top its energy is below zero, so it would form until it had pushed the Fermi level back."], "on_the_method": {"known_error": "This sort of defect wasn't checked systematically, but donors' levels deeper than 0.1 eV were 0.4 eV from measured ones on average, and anion vacancies' 0.6 eV; formation energies were 0.5 eV off for Schottky and Frenkel pairs, nearly all in halides, and a like calculation of neutral oxygen vacancies was 0.8 eV off."}}, "run_times": {"this_property": ["Our DFT code, r²SCAN single point (10 atoms, 4×4×4 k-mesh): 12 s on 4 vCPUs (AMD EPYC 7R43).", "Our DFT code, HSE06 single point with band energies (10 atoms, 4×4×4 k-mesh, bands at 4 k-points): 35 s on 16 vCPUs (AMD EPYC).", "Our DFT code, r²SCAN single point with band energies (10 atoms, 6×6×6 k-mesh, bands at 4 k-points): 8 s on 4 vCPUs (AMD EPYC).", "Our DFT code, r²SCAN DFPT Γ-point phonons, permittivity and Born charges with their ground state (10 atoms, 5×5×5 k-mesh, further k-points of its own for the field's response): 21 s on 16 vCPUs (AMD EPYC).", "pydefect, finite-size charge corrections, 37 runs: 2 to 4 s each on 4 vCPUs (AMD EPYC), summing to 87 s.", "Its runs, timed or not, include those on the perfect crystal, and any on an element, but not those behind its hull of competing phases."]}}